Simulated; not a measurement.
{"formula": "BaZn(CO3)F2", "space_group": "P6_3/m", "property": "point defect", "of": {"defect": "interstitial H"}, "method": {"name": "r²SCAN supercell at one k-point, searched from several starting structures in PBEsol, relaxed in VASP, given its energies by single points in our DFT code, corrected for its size, and set against HSE06's band edges", "program": "VASP 6.6.1 for the supercells' structures, with our DFT code for their energies, our DFT code for the band edges and the permittivity, and pydefect 0.10.1 for the correction", "known_error": "Hydrogen's levels were 0.07 eV from measured ones on average in eight semiconductors, though in wide gaps it came out deep where a shallow state is also seen; formation energies were 0.5 eV off for Schottky and Frenkel pairs, nearly all in halides, and a like calculation of neutral oxygen vacancies was 0.8 eV off. All those tests but the oxygen vacancies' had VASP's energies for the supercells, and not our DFT code's. The cells weren't relaxed again in our DFT code, which would usually change the energies only slightly."}, "notes": ["Charges from +1 to −1 were calculated, in a supercell of 64 atoms whose images lie 9.7 Å apart. There, at one mean-value k-point, away from Γ, VASP relaxed eleven defect structures with PBEsol, and then, with r²SCAN, the best at each charge that the defect held. A relaxation stops, often at its first step in the second functional, once it is predicted to gain under 4 meV more in the first or 8 meV in the second, and that gain is counted. One that runs out of steps may have up to 50 meV left. The size correction (after Kumagai and Oba) uses a static permittivity of 7.8 to 11.6 by axis.", "Only its likeliest places were calculated, so a lower one may have been missed. Only the nearest neighbours are listed, so longer bonds may be left out. HSE06 often makes so wide a gap too narrow, by a few tenths of an eV or, in the widest, by over 2 eV, so levels may lie further from one edge or both than is given, and one just inside the true gap may be missed. The edges' error also passes into the formation energies of charged states, and of those with a shallow or localised carrier.", "The remaining notes are on the crystal's structure and ground state.", "The gap in r²SCAN is typically 20 to 30% too narrow, by our tests."], "values": {"host_band_gap_eV": 7.14, "stable_charges": [1, -1], "transition_levels": [{"charges": "+1/-1", "above_valence_band_eV": 4.71, "below_conduction_band_eV": 2.43}], "formation_energy_with_fermi_level_at_valence_band_top_eV": {"+1": -2.12, "-1": 7.31}, "formation_energy_with_fermi_level_in_mid_gap_eV": 1.45, "growth_for_these_energies": {"favours_the_defect": "most", "chemical_potentials_from_elements_at_0_K_eV": {"H": -0.71}, "in_equilibrium_with": ["H₂ gas at 1000 K and 1 bar"]}}, "structure": {"cell": {"a": 4.853, "c": 9.812}, "sites": [["Ba", "2b", 0, 0, 0], ["Zn", "2c", "1/3", "2/3", 0.25], ["C", "2d", "2/3", "1/3", 0.25], ["O", "6h", 0.3777, 0.1036, 0.25], ["F", "4f", "1/3", "2/3", 0.0456]], "relaxed_in": "r²SCAN", "starting_structure": "a measured one from the Crystallography Open Database"}, "ground_state": {"method": "r²SCAN", "program": "our DFT code", "energy_above_hull_meV_per_atom": 0, "magnetic_order": "none"}, "notes_on_the_results": {"notes": ["Aligned by the mean electrostatic potential, HSE06's valence-band top lies 0.99 eV below r²SCAN's, and its conduction-band bottom 0.40 eV above r²SCAN's, whose gap is 5.76 eV with the supercell's settings. Unless it is said below, a deep level stays put while those edges move, so its depth changes by that edge's shift.", "The formation energies and levels are from single points in our DFT code with r²SCAN, at the same k-point, on the structures that VASP relaxed: the perfect cell's and the defect's at charges of +1, 0 and −1. The elements' energies are our DFT code's too, as the chemical potentials are. The structures, the spins and the orbitals that decide which states count are VASP's. So are r²SCAN's own gap and band edges above.", "The level (+1/−1) takes more than one electron at once (negative U), and there the charge 0 lies 1.09 eV higher.", "At a charge of +1, it has 2 F at 1.14 Å. At a charge of −1, it has 1 Zn at 1.52 Å, and one F atom has moved 0.9 Å away from it.", "With the Fermi level at the valence-band top, the formation energy is 3.68 eV at a charge of 0. By these runs that charge is never stable.", "H₂ is taken as no richer than at 1000 K and 1 bar, and all else is at 0 K. Steam and hydrogen's other gaseous compounds are counted only as solids at 0 K, so in a crystal that hydrogen reduces easily the true formation energy is higher. With the Fermi level less than 2.12 eV above the valence-band top its energy is below zero, so it would form until it had pushed the Fermi level back."]}, "run_times": {"this_property": ["Our DFT code, r²SCAN single point, 5 runs: from 8 s (16 atoms, 75 k-points) to 61 s (65 atoms, 1 k-point, spin-polarised) on 4 vCPUs, summing to 2.9 min.", "Our DFT code, HSE06 single point with band energies (16 atoms, 32 k-points, bands at 1 k-point): 26 s on 16 vCPUs (AMD EPYC).", "Our DFT code, r²SCAN single point with band energies (16 atoms, 108 k-points, bands at 4 k-points): 12 s on 4 vCPUs (AMD EPYC).", "Our DFT code, r²SCAN DFPT Γ-point phonons, permittivity and Born charges with their ground state (16 atoms, 75 k-points, further k-points of its own for the field's response): 21 s on 16 vCPUs (AMD EPYC).", "pydefect, finite-size charge corrections, 14 runs: 2 to 3 s each on 4 vCPUs (AMD EPYC), summing to 36 s.", "Its runs, timed or not, include those on the perfect crystal, and any on an element, but not those behind its hull of competing phases."]}}